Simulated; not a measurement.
{"title": "Diffusion of Au through CuAl₂, by Al vacancies", "series": ["Au in intermetallic compounds, on a host atom's site", "Guests in CuAl₂, on the Al site"], "method": "Plane-wave PAW DFT in our DFT code, in a neutral periodic cell of the ideal crystal, of fixed size, at 0 K, with no zero-point energy or spin–orbit coupling. The learned potential PET-MAD-S 1.6 proposed starting structures, and gives none of the values. r²SCAN relaxed them with quicker settings: a 2×2×2 k-mesh, a smearing of 0.2 eV, coarser grids, larger cores for a host's late metals, and plane waves that fade out around 390 eV. r²SCAN's energies are single points at those structures, on a 6×6×5 mesh (interpolated from a coarser one) with that cutoff at 450 eV and a search for lower electronic and magnetic states, and are extrapolated from a smearing of 0.1 eV to none. PBEsol, RPBE and optB86b-vdW gave single points on the coarse mesh, with spin only where r²SCAN has moments and with those structures stretched to each one's own lattice, and take r²SCAN's correction for the mesh.", "search": "The potential found 18 forms and tried 73 paths between them. r²SCAN then made 15 relaxations, screened the saddles that could matter by single points, and made 19 climbing-image elastic bands, from bent starts. No saddle's vibrations were calculated. The search allows one vacancy, within 5.6 Å of the guest, and at most one host atom on a wrong site, so it leaves out clusters of vacancies. This is diffusion through the perfect lattice, while in a real film grain boundaries are often much faster.", "definitions": "The migration barrier is the highest saddle of the lowest path found on which the guest can travel without end, over the defect's lowest form. The pair has to travel as a whole, so the vacancy must also get round the guest, or leave it and come back. A binding energy is positive where the two attract. The activation energies are the highest saddle over the lone guest on its site, with and without the cost of making the vacancy, and hold at low temperature while few guests are paired. But where a vacancy costs less than the binding energy, most guests on these sites are paired in equilibrium, so the one with equilibrium vacancies counts from the pair, and equals the migration barrier. Clusters aren't allowed for. A guest that prefers another sort of site has to pay that difference too. A removed host atom goes to a reservoir at either of two limits. Each is where the host meets that pure element (face-centred cubic Cu; face-centred cubic Al) or, if that comes first, where the other element's vacancies cost nothing. Each method has its own limits, which are named as in r²SCAN. These are outer bounds, which ignore antisites, the host's other compounds and any that the guest would form. A relaxation volume is by how much the defect would swell the crystal at a fixed shape (which the bulk modulus also assumes), and directions are on the conventional cell's three axes.", "known_errors": "Against measurements, the main method's activation energies with equilibrium vacancies, taken at a pure element's chemical potential or midway between the two and not at these records' narrower limits, were 51% off on average (2.25 eV, and at worst 101% too high, for Mo in MoSi₂) for 10 cases in TiC, ZrC, NbC, NiAl, MoSi₂, TiSi₂, CoSi₂ and TiN, and 9 were too high. That misses our mark for the values. The other functionals erred alike. The cell's size and the search's limits explain a part. The rest, which wasn't tested, is probably that real samples are off stoichiometry, and diffuse by clusters of defects or along boundaries. So diffusion in a real film may be many decades faster. The barrier wasn't checked apart from the other terms. In tests, a final mesh 1.6 times as dense moved 9 barriers by 0.01 eV on average (0.4% of their size, and 0.03 eV at most), and 21 vacancies' formation energies by 0.03 eV on average (1.4% of their size, and 0.13 eV at most). Cells of twice the size moved 14 barriers by 0.09 eV on average (3.0% of their size, and 0.39 eV at most), and 12 vacancies' formation energies by 0.07 eV on average (2.3% of their size, and 0.29 eV at most). VASP in our DFT code's place moved 7 barriers by 0.01 eV on average (0.3% of their size, and 0.02 eV at most), and 4 vacancies' formation energies by 0.01 eV on average (0.3% of their size, and 0.02 eV at most). The search can miss a lower path or form. Of 53 routes that a test searched again, twice as hard and with other potentials, 4 ended with a saddle or a resting form over 0.1 eV lower, and 2 with one that much higher, by up to 23% of the barrier. Binding energies are less sure in proportion. The denser mesh moved 7 of them by 0.03 eV on average (9% of their size, and 0.06 eV at most), and the larger cells moved 10 by 0.04 eV (10%, and 0.14 eV at most).", "doubts": ["Some of these results are doubtful; see the notes after them."], "host": {"name": "CuAl₂", "structure": "the θ phase", "space_group": "I4/mcm (140)", "r²SCAN lattice constants, Å": [6.001, 6.001, 4.801], "r²SCAN bulk modulus, GPa": 114, "supercell": "96 sites, at least 12 Å from their images", "formation energy, eV per atom": {"r²SCAN": -0.16, "PBEsol": -0.17, "RPBE": -0.15, "optB86b-vdW": -0.16}, "r²SCAN mean Bader charges, e": {"Cu": -2.1, "Al": 1.06}, "r²SCAN chemical potentials, in eV from the pure elements'": {"Cu-rich": {"Cu": 0.0, "Al": -0.24}, "Al-rich": {"Cu": -0.48, "Al": 0.0}}}, "values": {"migration barrier, eV": {"r²SCAN": 0.49, "PBEsol": 0.54, "RPBE": 0.44, "optB86b-vdW": 0.4}, "vacancy's formation energy, eV": {"against pure Al": {"r²SCAN": 1.32, "PBEsol": 1.5, "RPBE": 1.3, "optB86b-vdW": 1.39}, "Cu-rich": {"r²SCAN": 1.09, "PBEsol": 1.24, "RPBE": 1.07, "optB86b-vdW": 1.16}, "Al-rich": {"r²SCAN": 1.32, "PBEsol": 1.5, "RPBE": 1.3, "optB86b-vdW": 1.39}}, "activation energy with equilibrium vacancies, eV": {"Cu-rich": {"r²SCAN": 1.38, "PBEsol": 1.61, "RPBE": 1.34, "optB86b-vdW": 1.39}, "Al-rich": {"r²SCAN": 1.62, "PBEsol": 1.87, "RPBE": 1.56, "optB86b-vdW": 1.63}}, "binding energy of the lowest pair, eV": {"r²SCAN": 0.19, "PBEsol": 0.18, "RPBE": 0.18, "optB86b-vdW": 0.17}, "activation energy at a fixed concentration of vacancies, eV": {"r²SCAN": 0.29, "PBEsol": 0.37, "RPBE": 0.26, "optB86b-vdW": 0.23}, "r²SCAN binding energy of a pair 4.88 Å apart, partly with the quicker settings, eV": 0.02, "the path's highest hop that moves the guest": {"in which": "the guest moves 2.67 Å", "its top over the lowest pair, eV": {"r²SCAN": 0.45, "PBEsol": 0.54, "RPBE": 0.31, "optB86b-vdW": 0.37}}, "directions": "That barrier is for travel along [0 0 1] or any equivalent. A vacancy that goes further than 5.6 Å from the guest wasn't tried, and might open more directions at that barrier.", "migration barrier within the (1 1 0) plane or any equivalent (an upper bound), eV": {"r²SCAN": 0.7, "PBEsol": 0.68, "RPBE": 0.65, "optB86b-vdW": 0.62}, "migration barrier in all three dimensions (an upper bound), eV": {"r²SCAN": 0.9, "PBEsol": 0.87, "RPBE": 0.75, "optB86b-vdW": 0.76}, "agreement": "r²SCAN, PBEsol, RPBE and optB86b-vdW put the migration barrier from 0.40 to 0.54 eV, a spread of 29% of r²SCAN's value."}, "rates": {"about": "Each is log₁₀ of a rate in s⁻¹, as ν exp(−E/kT) with that functional's energy. ν is 3.6 THz, the frequency in a sine-shaped well of the limiting hop's r²SCAN height, length and mass. That leaves out the entropy and the number of equivalent hops, which can add two or more decades, and an error of 0.1 eV is 0.75 decades at 400 °C.", "one pair's passages over the highest saddle": {"100 °C": {"r²SCAN": 5.9, "PBEsol": 5.2, "RPBE": 6.6, "optB86b-vdW": 7.1}, "400 °C": {"r²SCAN": 8.9, "PBEsol": 8.5, "RPBE": 9.3, "optB86b-vdW": 9.5}, "800 °C": {"r²SCAN": 10.3, "PBEsol": 10.0, "RPBE": 10.5, "optB86b-vdW": 10.7}}}, "the lowest form, in r²SCAN": {"form": "The guest is on a site of Al, 0.24 Å from its centre. Empty site: Al (3.0 Å from the guest).", "guest's nearest atoms' distances, Å": {"Al": [2.58, 2.87, 2.87, 2.88, 2.88, 3.01, 3.01, 3.23], "Cu": [2.66, 2.66, 2.75, 2.75]}, "guest's Bader charge, e": -1.44, "guest's Bader volume, Å³": 24.9, "guest's moment, μB": 0.0, "relaxation volume, Å³": -2.7, "atoms around the guest (x y z from it, Å)": "Al -1.87 1.78 0.00; Cu 2.25 0.75 1.19; Cu 2.26 0.75 -1.19; Cu -0.90 -2.31 -1.19; Cu -0.90 -2.30 1.20; Al 0.17 1.73 -2.28; Al 0.16 1.73 2.28; Al 1.15 -1.27 2.31; Al 1.15 -1.27 -2.31; Al -1.80 -0.22 -2.40; Al -1.80 -0.22 2.40; Al -2.94 -1.33 0.00; Al 3.09 -1.34 0.00; Al 1.16 -3.24 0.00"}, "the highest saddle, in r²SCAN": {"on a hop in which": "an atom of Al moves 2.55 Å", "that atom's nearest atoms' distances, Å": {"Cu": [2.34, 2.35], "Au": [2.6], "Al": [2.78, 2.79, 2.87]}, "guest's nearest atoms' distances, Å": {"Al": [2.6, 2.6, 2.88, 2.88, 2.95, 2.96, 3.05, 3.2], "Cu": [2.69, 2.7, 2.76, 2.76]}, "guest's Bader charge, e": -1.64, "guest's Bader volume, Å³": 25.8, "guest's moment, μB": 0.0, "relaxation volume, Å³": -0.2, "atoms around the guest (x y z from it, Å)": "Al -1.86 1.81 -0.07; Al 0.72 2.24 1.12; Cu 2.27 0.77 -1.24; Cu -0.85 -2.30 1.12; Cu 2.43 0.63 1.13; Cu -0.84 -2.30 -1.27; Al -1.71 -0.20 2.31; Al 1.22 -1.30 2.26; Al 1.20 -1.27 -2.38; Al 0.18 1.70 -2.41; Al -1.76 -0.23 -2.48; Al -2.90 -1.35 -0.09; Al 3.17 -1.38 -0.09; Al 1.22 -3.24 -0.08"}, "path": {"about": "Energies here are r²SCAN's with the quicker settings, over form A, which is the lowest with the final ones. These hops can be repeated without end, and each round advances the guest by 2.4 Å along [0 0 1] on average.", "forms": {"A": {"energy, eV": 0.0, "form": "The guest is on a site of Al, 0.24 Å from its centre. Empty site: Al (3.0 Å from the guest)."}, "B": {"energy, eV": 0.02, "form": "The guest is on a site of Al, 0.26 Å from its centre. Empty site: Al (2.9 Å from the guest)."}}, "hops": [{"from": "A", "to": "B", "in which": "an atom of Al moves 2.55 Å", "top, eV": 0.47}, {"from": "B", "to": "B", "in which": "the guest moves 2.67 Å", "top, eV": 0.45}, {"from": "B", "to": "A", "in which": "an atom of Al moves 2.55 Å", "top, eV": 0.47}]}, "notes_on_the_results": {"doubts": ["A host atom's hop limits the path, and atoms can take wrong sites well under its top. Cycles with two host atoms on wrong sites weren't tried, so the barrier is an upper bound."]}, "run_times": ["r²SCAN relaxation of the perfect supercell, in our DFT code (96 atoms): 31 s on 16 vCPUs (AMD EPYC).", "r²SCAN single points at the full cutoff, on the fine mesh with a search for lower electronic states, and on the coarse mesh, in our DFT code, 11 runs (95 to 96 atoms): 381 to 561 s each on 16 vCPUs (AMD EPYC).", "single points in PBEsol, RPBE, optB86b-vdW, in our DFT code, 4 runs (95 to 96 atoms): 53 to 739 s each on 8 vCPUs (AMD EPYC, Intel Xeon).", "relaxations of a reference crystal or molecule in each functional, in our DFT code, 8 runs (1 to 6 atoms): 5 to 119 s each on 8 vCPUs (AMD EPYC).", "a search for forms and paths with the learned potential PET-MAD-S 1.6, which only proposes structures (95 atoms): 567 s on 8 vCPUs (AMD EPYC).", "a stretch of the search for the lowest path, which is many r²SCAN relaxations and elastic bands, in our DFT code (95 atoms): 2,472 s on 16 vCPUs (AMD EPYC).", "a search for single sites' forms with the learned potential PET-MAD-S 1.6, which only proposes structures, 2 runs (95 to 96 atoms): 67 to 171 s each on 4 vCPUs (AMD EPYC, Intel Xeon).", "r²SCAN relaxations of one site, in our DFT code, 2 runs (95 to 96 atoms): 44 to 47 s each on 8 vCPUs (AMD EPYC)."]}